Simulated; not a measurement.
{"material": "amorphous SiO₂/largely crystalline HfO₂ with an oxide layer of P, at 10.9×10¹⁴ cations/cm²", "family": "thinner and thicker dipole layers between amorphous silica and largely crystalline hafnia", "design": {"dopant": "P", "codopant": null, "share": 50, "cations": 12}, "added_cations_1e14_per_cm2": {"P": 10.88}, "method": "Learned potentials made this structure. NEP89 quenched the two films, and PET-MAD relaxed them, and then, with every mass set to 25 u, melted the middle of the stack at 5000 K, held it at 3200 K for 4.5 ps, cooled it to 1400 K in 9 ps and then to 100 K, and relaxed it. r²SCAN at 500 eV (PAW, Γ point, dipole correction) then relaxed it for up to 12 steps, towards 0.12 eV/Å. Atoms tagged 0 stayed where the potentials put them, and those tagged 2 moved as one body. The undoped stacks' and crystalline oxides' values were calculated beforehand in the DFT code, with the same PAW files. A threshold shift is the vacuum step of a blank, which is the same stack with a layer of HfO₂, less this stack's. In trials with P alone, at eight cations a cell, no chain of bonds joined the silica to the hafnia in 3 of 16 cells. The shift of such a cell is that of two separate faces with the oxide between them, and not of a bonded gate stack. The blank's layer has as many cations as this one. What HSE06 adds to the blank is taken from a blank with eight. No cell was tested for whether bonds still join the silica to the hafnia.", "check_against_measurements": "At this dose the method failed its check. With La, Al and Y, mean shifts from the blank were 0.37 V off, where predicting no shift gives 0.29, though the three came out in the measured order. From the stack with no layer, which wasn't the check's zero, they were 0.20 V off. The measured values were interpolated or scaled from other doses, and the other elements and quantities are unchecked at this one. No measured shift was compared for P.", "limits": "There is no silicon channel, gate metal or fixed charge, and the layer was put at the interface by hand. The potentials have no explicit long-range electrostatics. PET-MAD's energies favour large dipoles more than r²SCAN's do, so it probably exaggerates differences between layers. The slab's free faces can set its gap. The melt's height is fixed by an assumed volume for each oxide, which the added thickness mostly repeats.", "note": "This is one small glass. Its step scatters from glass to glass by 0.6 to 1.2 V, depending on the layer, so only the mean of many is a prediction. A state's shares are as the DFT code divides it among the atoms, and another division would give other shares.", "zero_of_the_shifts": "The blank only adds HfO₂ to HfO₂, which should shift nothing, yet its vacuum step lies 0.41 ± 0.05 V from that of the stack with no layer, for an unknown cause. So the zero of these shifts is unsure by about that much, and those from the blank were mostly more negative than the measured ones.", "threshold_shift_of_all_cells_V": {"mean": -1.039, "standard_error": 0.156, "cells": 119, "mean_from_the_stack_with_no_layer": -0.634}, "r2SCAN": {"vacuum_step_hafnia_less_silica_eV": 2.182, "slab_gap_eV": 2.154, "highest_filled_state_shares": {"Si": 0.0, "O": 0.96, "Hf": 0.04, "P": 0.0}, "lowest_empty_state_shares": {"Si": 0.26, "O": 0.72, "Hf": 0.0, "P": 0.01}, "threshold_shift_V": -4.112, "largest_force_left_eV_per_angstrom": 0.111, "dopants": {"P": {"effective_coordination_number": 3.85, "oxygen_bond_angstrom": 1.534, "share_of_its_oxygens_on_Si": 0.14, "share_of_its_oxygens_on_Hf": 0.65}}, "Si_O_Si_bridges": 45, "oxygens_on_one_Si": 6, "O_O_bonds": 0}, "structure_from_the_learned_potentials": {"cell_angstrom": [10.5, 10.5, 33.0], "elements": "Si Si O O Si O O Si O Si Si Si O O O O Si Si O O O O Si O O O O O Si O Si O O O O O Si O Si O Si O O O O O O O O O Si O Si Si Si Si O Si O O O O O Si Si O O O O O O Si O Hf O Hf O O O O O O O O O Hf O Hf Hf O O O O O O Hf Hf O Hf Hf O O O O O O Hf Hf O Hf Hf Hf O O Hf O Hf O O Hf O Hf O O Hf Hf O Hf O O O O O O Hf O O O O Hf O Hf O O P P O O O O O O P O O O O O O P O O O O O P O P O O O O P O P P O P P O O O O O O P", "tags": "011000010001101000101101010110100101011010111000000101110001111011010101222121111121211212211212111121122221112122212222222212112221112211221111111111111111111111111111111111111111111111", "positions_angstrom": [[4.136, 7.156, 6.698], [6.872, 9.94, 11.906], [8.153, 2.13, 11.307], [8.192, 3.64, 9.016], [0.783, 10.255, 6.35], [3.46, 0.611, 9.382], [5.888, 6.121, 8.917], [4.758, 6.07, 12.039], [10.328, 5.417, 8.295], [1.398, 2.364, 6.844], [1.23, 7.497, 6.269], [4.191, 8.502, 12.505], [7.89, 9.332, 10.809], [1.045, 3.868, 6.42], [2.732, 2.78, 10.518], [9.166, 0.664, 9.215], [3.33, 0.616, 7.775], [4.938, 7.411, 9.314], [9.559, 4.908, 16.054], [4.761, 0.127, 7.236], [1.52, 5.856, 15.266], [8.607, 9.773, 19.672], [5.347, 4.935, 7.895], [2.563, 0.794, 12.197], [4.253, 4.158, 8.804], [5.804, 8.82, 12.36], [7.31, 9.97, 7.451], [1.196, 6.784, 10.448], [9.028, 8.206, 10.982], [4.71, 5.647, 6.579], [8.75, 3.417, 10.51], [0.608, 2.029, 8.225], [0.932, 1.259, 5.715], [1.024, 0.631, 10.342], [3.703, 7.352, 8.257], [3.764, 4.963, 11.432], [5.804, 9.42, 7.52], [5.343, 3.071, 10.955], [7.868, 5.719, 12.442], [8.168, 1.87, 7.07], [10.457, 1.55, 9.584], [9.794, 10.191, 6.946], [6.77, 2.551, 13.258], [5.89, 0.65, 11.415], [2.739, 8.651, 11.67], [0.265, 6.257, 5.826], [1.03, 7.616, 7.899], [5.348, 8.243, 6.451], [2.071, 10.156, 7.368], [5.714, 8.797, 9.023], [7.937, 3.423, 7.443], [10.286, 2.936, 10.404], [8.584, 0.428, 7.693], [2.505, 1.18, 10.577], [4.003, 3.762, 10.358], [1.306, 7.879, 11.685], [6.418, 3.913, 7.266], [10.377, 4.962, 6.733], [2.784, 7.264, 5.841], [4.65, 7.266, 10.88], [10.456, 8.765, 11.559], [8.56, 4.741, 11.372], [7.837, 0.155, 13.029], [0.256, 6.779, 9.064], [5.687, 2.076, 12.159], [6.251, 5.589, 12.316], [2.973, 2.084, 7.145], [9.367, 7.492, 9.561], [0.846, 8.879, 5.499], [8.409, 7.187, 12.082], [8.918, 4.305, 6.488], [8.151, 1.754, 12.903], [3.588, 0.203, 27.437], [10.208, 7.2, 25.973], [6.074, 1.951, 25.673], [8.933, 5.613, 23.348], [6.072, 5.45, 25.681], [8.055, 7.396, 22.405], [7.71, 0.083, 22.605], [5.504, 3.07, 21.503], [3.944, 3.099, 19.075], [9.435, 7.192, 19.653], [0.823, 8.949, 25.681], [6.198, 10.26, 20.058], [0.82, 5.451, 25.687], [7.666, 6.525, 20.559], [0.129, 0.525, 19.116], [2.295, 1.951, 27.065], [8.931, 9.041, 23.264], [8.837, 3.699, 27.442], [8.797, 1.956, 25.478], [5.236, 7.053, 23.743], [1.756, 5.939, 23.022], [3.55, 1.958, 25.481], [9.947, 0.212, 23.923], [10.208, 3.701, 25.97], [6.277, 1.092, 21.586], [4.452, 1.848, 13.234], [1.002, 4.353, 16.644], [0.005, 8.837, 19.859], [6.073, 8.95, 25.678], [7.614, 4.606, 19.685], [10.397, 1.776, 21.785], [3.549, 8.949, 25.485], [3.586, 3.7, 27.44], [8.795, 5.45, 25.485], [2.294, 5.449, 27.07], [1.644, 7.922, 22.612], [7.026, 4.852, 22.705], [0.484, 5.545, 20.169], [2.294, 8.949, 27.069], [8.999, 0.653, 17.854], [8.837, 0.203, 27.432], [8.835, 7.2, 27.443], [7.543, 8.949, 27.066], [10.154, 7.295, 23.841], [10.211, 0.201, 25.965], [6.395, 3.699, 27.491], [3.545, 5.45, 25.483], [7.545, 1.951, 27.062], [3.585, 7.2, 27.438], [4.961, 0.201, 25.967], [6.398, 0.202, 27.491], [1.145, 3.699, 27.497], [0.987, 2.071, 20.253], [7.543, 5.449, 27.068], [9.419, 5.427, 21.458], [9.071, 1.874, 23.217], [1.148, 0.202, 27.491], [1.145, 7.202, 27.501], [6.395, 7.201, 27.494], [9.889, 3.524, 19.708], [2.254, 10.085, 22.975], [0.81, 5.413, 18.261], [4.957, 3.7, 25.966], [8.797, 8.947, 25.483], [4.908, 3.803, 23.774], [6.943, 7.961, 19.177], [0.823, 1.952, 25.678], [4.958, 7.198, 25.967], [2.493, 0.814, 20.805], [2.801, 4.322, 22.671], [9.736, 3.757, 23.767], [3.062, 4.002, 16.762], [0.92, 9.146, 16.868], [3.116, 2.956, 17.885], [7.596, 6.612, 15.977], [9.823, 7.097, 14.836], [9.383, 2.33, 13.724], [6.981, 2.429, 23.272], [0.722, 2.78, 15.326], [1.245, 7.253, 13.236], [4.745, 6.918, 22.323], [0.371, 0.412, 14.345], [8.358, 5.3, 13.921], [1.578, 2.73, 18.149], [5.803, 7.09, 21.239], [10.422, 9.057, 21.858], [9.962, 9.48, 16.868], [6.088, 3.632, 22.806], [1.357, 8.345, 15.537], [3.937, 9.788, 13.551], [1.325, 8.469, 18.144], [4.184, 5.496, 21.972], [4.174, 9.771, 16.225], [2.936, 0.768, 22.31], [2.624, 2.19, 22.839], [3.227, 0.36, 16.286], [3.586, 7.921, 22.123], [2.875, 1.051, 14.831], [4.5, 0.576, 22.372], [4.145, 7.018, 13.209], [10.284, 1.649, 14.885], [9.283, 1.46, 16.059], [8.354, 3.257, 19.691], [3.442, 0.719, 13.448], [7.228, 10.119, 17.768], [0.86, 7.076, 14.721], [7.151, 9.45, 19.156], [1.327, 7.358, 20.686], [3.624, 1.57, 17.135], [8.123, 2.408, 18.424], [7.95, 2.336, 20.866], [1.756, 10.488, 16.731], [1.706, 4.048, 20.96], [8.706, 5.931, 15.341]]}, "structure_after_r2SCAN": {"cell_angstrom": [10.5, 10.5, 33.0], "elements": "Si Si O O Si O O Si O Si Si Si O O O O Si Si O O O O Si O O O O O Si O Si O O O O O Si O Si O Si O O O O O O O O O Si O Si Si Si Si O Si O O O O O Si Si O O O O O O Si O Hf O Hf O O O O O O O O O Hf O Hf Hf O O O O O O Hf Hf O Hf Hf O O O O O O Hf Hf O Hf Hf Hf O O Hf O Hf O O Hf O Hf O O Hf Hf O Hf O O O O O O Hf O O O O Hf O Hf O O P P O O O O O O P O O O O O O P O O O O O P O P O O O O P O P P O P P O O O O O O P", "tags": "011000010001101000101101010110100101011010111000000101110001111011010101222121111121211212211212111121122221112122212222222212112221112211221111111111111111111111111111111111111111111111", "positions_angstrom": [[4.136, 7.156, 6.698], [6.839, 9.905, 11.916], [8.071, 2.105, 11.255], [8.192, 3.64, 9.016], [0.783, 10.255, 6.35], [3.46, 0.611, 9.382], [5.888, 6.121, 8.917], [4.713, 6.044, 12.015], [10.328, 5.417, 8.295], [1.398, 2.364, 6.844], [1.23, 7.497, 6.269], [4.186, 8.476, 12.564], [7.892, 9.317, 10.829], [1.045, 3.868, 6.42], [2.679, 2.764, 10.483], [9.166, 0.664, 9.215], [3.33, 0.616, 7.775], [4.938, 7.411, 9.314], [9.452, 4.752, 15.978], [4.761, 0.127, 7.236], [1.44, 5.703, 15.269], [8.179, 9.481, 19.27], [5.347, 4.935, 7.895], [2.552, 0.726, 12.152], [4.253, 4.158, 8.804], [5.799, 8.737, 12.308], [7.31, 9.97, 7.451], [1.21, 6.748, 10.414], [9.02, 8.176, 11.006], [4.71, 5.647, 6.579], [8.725, 3.387, 10.516], [0.608, 2.029, 8.225], [0.932, 1.259, 5.715], [1.018, 0.591, 10.3], [3.703, 7.352, 8.257], [3.712, 4.93, 11.427], [5.804, 9.42, 7.52], [5.277, 3.002, 10.925], [7.812, 5.674, 12.416], [8.168, 1.87, 7.07], [10.456, 1.54, 9.587], [9.794, 10.191, 6.946], [6.704, 2.531, 13.225], [5.814, 0.595, 11.443], [2.713, 8.586, 11.76], [0.265, 6.257, 5.826], [1.03, 7.616, 7.899], [5.348, 8.243, 6.451], [2.071, 10.156, 7.368], [5.714, 8.797, 9.023], [7.937, 3.423, 7.443], [10.263, 2.906, 10.419], [8.584, 0.428, 7.693], [2.485, 1.16, 10.569], [3.96, 3.74, 10.351], [1.296, 7.782, 11.711], [6.418, 3.913, 7.266], [10.377, 4.962, 6.733], [2.784, 7.264, 5.841], [4.583, 7.22, 10.844], [10.456, 8.685, 11.595], [8.554, 4.72, 11.355], [7.776, 0.149, 13.023], [0.256, 6.779, 9.064], [5.606, 2.038, 12.162], [6.209, 5.539, 12.184], [2.973, 2.084, 7.145], [9.374, 7.499, 9.56], [0.846, 8.879, 5.499], [8.366, 7.139, 12.062], [8.918, 4.305, 6.488], [8.089, 1.746, 12.867], [3.137, -0.195, 27.11], [9.757, 6.802, 25.647], [5.623, 1.553, 25.347], [8.488, 5.221, 23.051], [5.621, 5.052, 25.354], [7.614, 7.003, 22.084], [7.266, -0.303, 22.239], [5.094, 2.702, 21.192], [3.948, 2.953, 18.853], [9.014, 6.9, 19.412], [0.372, 8.551, 25.354], [5.774, 9.984, 19.624], [0.37, 5.053, 25.36], [7.245, 6.193, 20.237], [-0.311, 0.273, 18.761], [1.844, 1.554, 26.739], [8.438, 8.665, 22.979], [8.386, 3.302, 27.115], [8.347, 1.558, 25.151], [4.86, 6.678, 23.425], [1.17, 5.507, 22.361], [3.1, 1.56, 25.155], [9.482, -0.191, 23.598], [9.757, 3.303, 25.644], [5.876, 0.737, 21.222], [4.353, 1.87, 13.225], [0.881, 4.185, 16.681], [-0.44, 8.518, 19.598], [5.622, 8.552, 25.352], [7.234, 4.268, 19.367], [10.002, 1.406, 21.511], [3.098, 8.551, 25.158], [3.135, 3.302, 27.113], [8.344, 5.052, 25.158], [1.843, 5.051, 26.744], [1.172, 7.664, 22.342], [6.6, 4.459, 22.417], [0.26, 5.253, 20.232], [1.843, 8.551, 26.742], [8.587, 0.352, 17.532], [8.386, -0.195, 27.105], [8.384, 6.802, 27.117], [7.092, 8.551, 26.74], [9.744, 6.924, 23.505], [9.76, -0.197, 25.638], [5.945, 3.301, 27.165], [3.094, 5.052, 25.157], [7.094, 1.554, 26.735], [3.134, 6.802, 27.112], [4.51, -0.197, 25.64], [5.947, -0.196, 27.165], [0.694, 3.301, 27.171], [0.564, 1.743, 19.984], [7.092, 5.051, 26.742], [9.006, 5.056, 21.158], [8.637, 1.485, 22.918], [0.697, -0.196, 27.165], [0.694, 6.805, 27.174], [5.944, 6.803, 27.167], [9.519, 3.17, 19.369], [1.826, 9.727, 22.577], [0.67, 5.179, 18.283], [4.506, 3.302, 25.64], [8.346, 8.549, 25.157], [4.478, 3.403, 23.454], [6.508, 7.652, 18.843], [0.372, 1.554, 25.352], [4.507, 6.8, 25.641], [2.117, 0.476, 20.43], [2.414, 3.918, 22.426], [9.296, 3.372, 23.439], [2.928, 3.758, 16.593], [0.638, 8.995, 16.653], [3.021, 2.758, 17.757], [7.567, 6.552, 15.953], [9.753, 6.888, 14.684], [9.362, 2.349, 13.582], [6.551, 2.028, 22.958], [0.583, 2.594, 15.341], [1.218, 6.986, 13.154], [4.321, 6.548, 22.028], [0.254, 0.355, 14.116], [8.174, 5.192, 13.896], [1.494, 2.524, 18.049], [5.339, 6.716, 20.902], [9.929, 8.732, 21.572], [9.689, 9.281, 16.466], [5.671, 3.238, 22.502], [1.221, 8.225, 15.34], [4.024, 9.822, 13.514], [0.961, 8.255, 17.904], [3.744, 5.122, 21.708], [3.838, 9.478, 16.098], [2.552, 0.401, 21.932], [2.249, 1.799, 22.512], [2.989, 0.137, 16.229], [3.124, 7.512, 21.9], [2.736, 0.945, 14.774], [4.1, 0.171, 21.99], [4.165, 6.976, 13.222], [10.157, 1.539, 14.765], [9.028, 1.273, 15.78], [7.979, 2.927, 19.385], [3.389, 0.699, 13.436], [6.828, 9.77, 17.354], [0.791, 6.882, 14.649], [6.724, 9.134, 18.76], [0.95, 7.19, 20.404], [3.473, 1.294, 17.08], [7.704, 2.076, 18.116], [7.571, 2.004, 20.558], [1.485, 10.345, 16.59], [1.39, 3.583, 20.688], [8.622, 5.806, 15.305]]}, "run_times": ["melt and quench of 2 cells with the learned potential PET-MAD, 64 runs (186 atoms): 3,452 to 8,199 s each on 4 vCPUs (AMD EPYC, Intel Xeon).", "r²SCAN relaxation, 126 runs (186 atoms): 158 to 898 s each on 16 vCPUs (AMD EPYC, Intel Xeon).", "HSE06 single point, 4 runs (186 atoms): 742 to 1,096 s each on 16 vCPUs (AMD EPYC)."]}